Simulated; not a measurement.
{"formula": "Ti2Co2Zn", "space_group": "P4/mbm", "property": "electric field gradients and quadrupole couplings", "method": {"name": "r²SCAN", "program": "dft", "known_error": "In our tests on 74 crystals, none a known magnet or with a U, 83 quadrupole couplings lay typically 10% from the measured ones, but small ones can be far off, and in four salts with nearly degenerate d orbitals Fe's Mössbauer splittings were mostly 1.6 to 3 times too large."}, "notes": ["The gradients are for atoms at rest. Vzz is the tensor's principal value of largest size. A coupling is the size of eQVzz/h, for the isotope's tabulated quadrupole moment Q (Stone, IAEA, INDC(NDS)-0833, 2021).", "The gradients are those of the magnetic state, whose order, uneven filling of the orbitals or slight distortion can give a site a gradient or an asymmetry that the structure's symmetry forbids. Where it makes a site's atoms differ, the largest is given. An NQR line leaves out the hyperfine field of that order, which would split it.", "The remaining notes are on the crystal's structure and ground state.", "r²SCAN puts the magnetic metals Cr, Fe and Co too low in energy beside many of their compounds, so one that has been made can seem unstable, most of all where that element is among its competing phases.", "r²SCAN can give a metal moments that are too large, or that the real one lacks, and can choose the wrong order."], "caution": "Some of these results are doubtful; see the notes after them.", "values": {"sites": {"Ti": {"Vzz_1e21_V_per_m2": 3.62, "asymmetry": 0.19, "isotope": "49Ti", "quadrupole_coupling_size_MHz": 21.6, "highest_NQR_line_MHz": 4.62}, "Co": {"Vzz_1e21_V_per_m2": 3.86, "asymmetry": 0.07, "Vzz_axis": "along c", "isotope": "59Co", "quadrupole_coupling_size_MHz": 39.2, "highest_NQR_line_MHz": 8.39}, "Zn": {"Vzz_1e21_V_per_m2": 8.48, "asymmetry": 0.0, "isotope": "67Zn", "quadrupole_coupling_size_MHz": 25.0, "highest_NQR_line_MHz": 7.5}}}, "structure": {"cell": {"a": 6.807, "c": 2.908}, "sites": [["Ti", "4g", 0.1623, 0.6623, 0], ["Co", "4h", 0.3635, 0.8635, 0.5], ["Zn", "2b", 0, 0, 0.5]], "relaxed_in": "r²SCAN", "starting_structure": "a calculated one from the Alexandria database"}, "ground_state": {"method": "r²SCAN", "program": "dft", "energy_above_hull_meV_per_atom": 143, "magnetic_order": "antiferromagnetic"}, "notes_on_the_results": {"notes": ["By Löwdin's projections, Co's d orbitals hold 7.95 electrons, and dxy + dx²−y² − (dxz + dyz)/2 − dz² is +0.11, with z along the axis of Vzz. These counts move charge from anions to cations, so they compare only between sites with like neighbours, and to about 0.03 electron. A positive imbalance makes Vzz more positive, but uneven p orbitals, which aren't counted, often outweigh it.", "At Ti and Zn, a coarser mesh of k-points may change the gradient by up to a quarter, or by 0.04 × 10²¹ V/m² where it is small."]}, "run_times": {"this_property": ["r²SCAN single point with electric field gradients, 2 runs (10 atoms, spin-polarised): 2.3 min (1,372 k-points) and 4.3 min (2,916 k-points) on 16 vCPUs (AMD EPYC).", "r²SCAN single point (10 atoms, 600 k-points, spin-polarised): 70 s on 16 vCPUs (AMD EPYC).", "Together these used 2.1 vCPU-hours."]}}